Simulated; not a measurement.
{"title": "HCl breaking the last Si–Si back bond of (*Si)SiH₃, on Si(111), with one H on each top Si atom", "sort": "cleavage of the last back bond", "process": "chemical etching, by neutral molecules or atoms in a vacuum, with no ions, light or solvent", "equation": "(*Si)SiH₃ + HCl(g) → *SiH + SiH₃Cl(g)", "notation": "A star marks an atom that is bound to the rest of the solid, a dot a dangling bond, and (g) one molecule or atom in the gas.", "surface": "Si(111), with one H on each top Si atom. In place of one H, a further Si atom with H, H and H was bound to the surface.", "molecules": ["HCl, hydrogen chloride"], "series": [{"series": "A molecule breaks one of a surface atom's bonds (the proton's relay: none; the surface: Si(111), with one H on each top Si atom; the site: 1; the bond: to *Si (a back bond); the atom's end groups: H₃; the atom's bonds to the solid: 1; the added atom: Si)", "what_changes": "the etchant", "here": "HCl"}, {"series": "A molecule breaks one of a surface atom's bonds (the etchant: HCl; the proton's relay: none; the surface: Si(111), with one H on each top Si atom; the site: 1; the bond: to *Si (a back bond); the atom's bonds to the solid: 1; the added atom: Si)", "what_changes": "the atom's end groups", "here": "H₃"}], "method": {"slab": "The slab was cut from the bulk crystal, with 3 bilayers and an H-capped back. The lowest bilayer and its H are held. For this record DFT relaxed all but the 27 held atoms of the slab's 75 (Si₅₅H₂₀), in a periodic cell of 11.53 by 11.53 Å at 120° (1.15 nm²) that is 27.5 Å high.", "dft": "Plane-wave PAW DFT in our DFT code, with a cutoff of 510 eV (around which the plane waves fade out), a 2×2 mesh of k-points shifted from Γ by 0.5 and 0.5 of a step, Gaussian smearing of 0.01 eV and a dipole correction. Each gas is one molecule in a box, at the same cutoff. Structures were converged on r²SCAN+rVV10's own forces, to 0.03 eV/Å unless a doubt says otherwise, by our optimiser, in which a learned potential only chooses the next point. Each energy is then a single point with a search for lower electronic states, magnetic ones included. The values in HSE06-D3(BJ), rev-vdW-DF2, RPBE and ωB97M-V are such single points on r²SCAN+rVV10's structures, and not those methods' own minima or saddles. RPBE has no dispersion term, so can put a state that dispersion binds, as it does a large adsorbed molecule, far too high. VASP 6.6.1 repeated r²SCAN+rVV10's single points, with its own PAW datasets and a cutoff of 600 eV.", "search": "Paths were searched with the potential PET-MAD (PET-MAD-S 1.6, learned from r²SCAN without spin), with D3(BJ) added. From 1 choice of reacting atoms it relaxed 112 poses with the bonds half made, tried to climb from 16 of them to saddles, and drove the bonds from 10 other starts, and found 15 paths, repeats included. 2 of the lowest paths were then tried in DFT. The record gives one that runs downhill from the gas if there is one, and otherwise the lowest, preferring those without side reactions. Each saddle has a negative curvature in DFT, and was followed down on both sides. A lower path, or another reaction altogether, may exist. Any barrier between the gas and the path's start wasn't searched for in DFT. Beside those counts, a second search from 39 new starts, with another learned potential, offered DFT one further path. The lowest product was also sought by a second search, from new starts.", "clusters": "A value “on a cluster” is the slab's in ωB97M-V, plus the named method's less ωB97M-V's on H13ClSi5, which is cut from each structure around the reacting atoms, with H on its 9 cut bonds. A gas is its own cluster. Those runs are our DFT code's, all-electron and scalar-relativistic, with the functionals in x2c-TZVPPall with added diffuse functions, and with no counterpoise correction. CCSD(T) is on restricted Hartree–Fock orbitals, with a frozen core and frozen natural orbitals, in x2c-TZVPPall, and MP2 adds the step to x2c-QZVPPall with diffuse functions, without extrapolating. Whatever the cluster leaves out, such as most of a molecule's binding by dispersion, stays the hybrid's. As a test of the cut, the change from r²SCAN+rVV10 to ωB97M-V in the barrier differs by 0.02 eV between cluster and slab, or 1% of that value.", "zero_point_terms": "They are harmonic, from the vibrations of 10 atoms at and around the reacting bonds, with all the others held.", "warnings": "The optimiser's points go through the program's interface for dynamics, which can warn of a trajectory's energy whenever the search jumps to an unrelated structure. A real change of electronic state at a given structure shows against its single point, and is then listed as a doubt."}, "known_errors": ["Where 17 saddles from the same search were set against experiments, mostly for small molecules on silicon and metals, r²SCAN+rVV10's energy from the gas was off by 0.38 eV on average (70% of their mean size), and too low in 16. Against seven measured activation energies of eliminations from silanes, halodisilanes and germanes in the gas, r²SCAN+rVV10 with zero-point terms was off by 0.18 eV on average (8%), and missed our mark on the changes between like reactions (0.28 eV off, or about 100% of their mean size). On those molecules ωB97M-V (7%) and CCSD(T) (5%) met our marks. The highest step of one atom's removal didn't predict the measured activation energies of eight whole etches of Si and SiO₂, and missed our mark. Three of those, all by halogens or their atoms, had a stage for which no path to a stable product was found, and the other five were off by 0.8 eV on average (about 80%).", "In a random 44 steps with a whole barrier, a harder search from another seed moved that by a mean 0.04 eV (3%), and lowered no highest saddle by over 0.05 eV, but in two it found only a barrier 0.3 or 0.5 eV (5 or 48%) higher. Of eight with a partial or stray path, it lowered one by 1.05 eV (75% of those barriers' mean). Of 11 with no barrier, it gave a saddle in one. ", "Energies are electronic ones, extrapolated to no smearing, with no zero-point, thermal or entropy terms and no spin–orbit coupling. They hold for this slab and coverage, and the slab's size wasn't varied for this case."], "reacting_bonds": {"mechanism_searched": "The reacting Si atom gains Cl, and the Si atom from which it parts gains H.", "site_and_mechanism": "directly", "bonds_to_form": ["Si72–Cl76", "Si46–H77"], "bonds_to_break": ["Cl76–H77", "Si72–Si46"]}, "outcome": "One saddle was found on the path.", "values": [{"quantity": "barrier", "definition": "The energy of the saddle less that of the path's start.", "eV": {"r²SCAN+rVV10": 1.35, "CCSD(T) on a cluster": 1.64, "HSE06-D3(BJ)": 1.42, "rev-vdW-DF2": 1.31, "RPBE": 1.59, "ωB97M-V": 1.55, "r²SCAN+rVV10 in VASP": 1.36}, "agreement": "The slab's 4 methods with dispersion span 0.24 eV, or 18% of r²SCAN+rVV10's value.", "zero_point_term_to_add_eV": {"r²SCAN+rVV10": -0.02}}, {"quantity": "saddle's energy from the gas", "definition": "The energy of the saddle less that of the reactants apart. It's negative where the saddle lies below the gas's level.", "eV": {"r²SCAN+rVV10": 1.21, "CCSD(T) on a cluster": 1.49, "HSE06-D3(BJ)": 1.25, "rev-vdW-DF2": 1.18, "RPBE": 1.65, "ωB97M-V": 1.4, "r²SCAN+rVV10 in VASP": 1.23}, "agreement": "The slab's 4 methods with dispersion agree on the sign, and span 0.22 eV, or 18% of r²SCAN+rVV10's value. RPBE, without dispersion, has the same sign as r²SCAN+rVV10.", "zero_point_term_to_add_eV": {"r²SCAN+rVV10": 0.01}}, {"quantity": "reverse barrier", "definition": "The energy of the saddle less that of the path's end.", "eV": {"r²SCAN+rVV10": 1.99, "CCSD(T) on a cluster": 2.27, "HSE06-D3(BJ)": 1.93, "rev-vdW-DF2": 1.89, "RPBE": 2.3, "ωB97M-V": 2.24, "r²SCAN+rVV10 in VASP": 1.99}, "agreement": "The slab's 4 methods with dispersion span 0.35 eV, or 18% of r²SCAN+rVV10's value.", "zero_point_term_to_add_eV": {"r²SCAN+rVV10": -0.06}}, {"quantity": "largest rise", "definition": "Each method's own largest rise from one state to a later one, between the reactants and the products, among the states that it calculated. In r²SCAN+rVV10 it's from the path's start to the saddle.", "eV": {"r²SCAN+rVV10": 1.35, "CCSD(T) on a cluster": 1.64, "HSE06-D3(BJ)": 1.42, "rev-vdW-DF2": 1.31, "RPBE": 1.65, "ωB97M-V": 1.55, "r²SCAN+rVV10 in VASP": 1.36}, "agreement": "The slab's 4 methods with dispersion span 0.24 eV, or 18% of r²SCAN+rVV10's value.", "zero_point_term_to_add_eV": {"r²SCAN+rVV10": -0.02}}, {"quantity": "adsorption energy", "definition": "The energy of the path's start less that of the reactants apart. It's negative where the gas binds, before it reacts. Only places near the reacting sites were searched.", "eV": {"r²SCAN+rVV10": -0.13, "CCSD(T) on a cluster": -0.14, "HSE06-D3(BJ)": -0.18, "rev-vdW-DF2": -0.13, "RPBE": 0.06, "ωB97M-V": -0.14, "r²SCAN+rVV10 in VASP": -0.14}, "agreement": "The slab's 4 methods with dispersion agree on the sign, and span 0.05 eV, or 38% of r²SCAN+rVV10's value. RPBE, without dispersion, has the opposite sign to r²SCAN+rVV10.", "zero_point_term_to_add_eV": {"r²SCAN+rVV10": 0.03}}, {"quantity": "reaction energy", "definition": "The energy of the products apart less that of the reactants apart. It's negative where the step releases energy. The surface after was relaxed from this path's end, and may not be in its lowest form.", "eV": {"r²SCAN+rVV10": -0.61, "CCSD(T) on a cluster": -0.57, "HSE06-D3(BJ)": -0.42, "rev-vdW-DF2": -0.53, "RPBE": -0.73, "ωB97M-V": -0.62, "r²SCAN+rVV10 in VASP": -0.6}, "agreement": "The slab's 4 methods with dispersion agree on the sign, and span 0.20 eV, or 33% of r²SCAN+rVV10's value. RPBE, without dispersion, has the same sign as r²SCAN+rVV10.", "zero_point_term_to_add_eV": {"r²SCAN+rVV10": 0.06}}, {"quantity": "reaction energy before anything leaves", "definition": "The energy of the path's end less that of the reactants apart.", "eV": {"r²SCAN+rVV10": -0.77, "CCSD(T) on a cluster": -0.77, "HSE06-D3(BJ)": -0.68, "rev-vdW-DF2": -0.72, "RPBE": -0.65, "ωB97M-V": -0.83, "r²SCAN+rVV10 in VASP": -0.77}, "agreement": "The slab's 4 methods with dispersion agree on the sign, and span 0.15 eV, or 19% of r²SCAN+rVV10's value. RPBE, without dispersion, has the same sign as r²SCAN+rVV10.", "zero_point_term_to_add_eV": {"r²SCAN+rVV10": 0.07}}, {"quantity": "desorption energy of what leaves", "definition": "The energy of the products apart less that of the path's end. It includes the surface's relaxation afterwards, and no barrier to it was searched for.", "eV": {"r²SCAN+rVV10": 0.16, "CCSD(T) on a cluster": 0.21, "HSE06-D3(BJ)": 0.26, "rev-vdW-DF2": 0.19, "RPBE": -0.08, "ωB97M-V": 0.21, "r²SCAN+rVV10 in VASP": 0.17}, "agreement": "The slab's 4 methods with dispersion agree on the sign, and span 0.10 eV, or 62% of r²SCAN+rVV10's value. RPBE, without dispersion, has the opposite sign to r²SCAN+rVV10.", "zero_point_term_to_add_eV": {"r²SCAN+rVV10": -0.01}}], "rate_constants": {"about": "log₁₀ of rates in s⁻¹ over one saddle at one site, by harmonic transition-state theory. Each takes its method's energies, and r²SCAN+rVV10's quantum vibrations of the atoms that the zero-point terms cover, with those under 50 cm⁻¹ raised to that. The spread is that of the methods with dispersion. It isn't the whole error, since tunnelling, other paths, anharmonic motion and the other atoms' entropy are left out. None is given where a barrier is too low for the theory, or from a molecule that the method binds by under 3kT. They haven't been checked against measurements, and aren't rates of growth or etching.", "tables": [{"of": "From the gas over the saddle. It's for a free site and an ideal gas at 1 Torr, and holds while adsorbed molecules mostly desorb again. None is given where they would mostly fill the site.", "rates": [{"celsius": 25, "log10_per_second": {"r²SCAN+rVV10": -18.2, "CCSD(T) on a cluster": -22.9, "HSE06-D3(BJ)": -18.7, "rev-vdW-DF2": -17.5, "RPBE": -25.6, "ωB97M-V": -21.4}, "spread_in_decades": 5.4}, {"celsius": 250, "log10_per_second": {"r²SCAN+rVV10": -9.4, "CCSD(T) on a cluster": -12.1, "HSE06-D3(BJ)": -9.7, "rev-vdW-DF2": -9.0, "RPBE": -13.6, "ωB97M-V": -11.2}, "spread_in_decades": 3.1}, {"celsius": 600, "log10_per_second": {"r²SCAN+rVV10": -4.6, "CCSD(T) on a cluster": -6.2, "HSE06-D3(BJ)": -4.8, "rev-vdW-DF2": -4.4, "RPBE": -7.2, "ωB97M-V": -5.7}, "spread_in_decades": 1.8}]}, {"of": "From the path's start over the saddle. The molecule can desorb instead, so this doesn't rank gases by how readily they react.", "rates": [{"celsius": 25, "log10_per_second": {"r²SCAN+rVV10": -11.1, "CCSD(T) on a cluster": -16.0, "HSE06-D3(BJ)": -12.3, "rev-vdW-DF2": -10.5, "RPBE": null, "ωB97M-V": -14.4}, "spread_in_decades": 5.5}, {"celsius": 250, "log10_per_second": {"r²SCAN+rVV10": null, "CCSD(T) on a cluster": null, "HSE06-D3(BJ)": -2.4, "rev-vdW-DF2": null, "RPBE": null, "ωB97M-V": null}}]}, {"of": "Backwards from the path's end over the saddle. The molecule can desorb instead, so this doesn't rank gases by how readily they react.", "rates": [{"celsius": 25, "log10_per_second": {"r²SCAN+rVV10": -21.1, "CCSD(T) on a cluster": -25.9, "HSE06-D3(BJ)": -20.1, "rev-vdW-DF2": -19.6, "RPBE": null, "ωB97M-V": -25.3}, "spread_in_decades": 6.3}, {"celsius": 250, "log10_per_second": {"r²SCAN+rVV10": -7.1, "CCSD(T) on a cluster": -9.9, "HSE06-D3(BJ)": -6.6, "rev-vdW-DF2": -6.3, "RPBE": null, "ωB97M-V": -9.6}, "spread_in_decades": 3.6}, {"celsius": 600, "log10_per_second": {"r²SCAN+rVV10": null, "CCSD(T) on a cluster": null, "HSE06-D3(BJ)": 0.6, "rev-vdW-DF2": null, "RPBE": null, "ωB97M-V": null}}]}]}, "notes": ["A separate search over sites and conformers found no product of this equation alone that lies more than 0.05 eV below this path's."], "states": {"about": "All of these are r²SCAN+rVV10's, unless a key names another method. An atom's number is its place in the cell, and a bonded neighbour is any atom within about 1.3 times the sum of the covalent radii, which at a saddle can be a mere contact. Energies count from the surface before the step, with any arriving gas far away. An imaginary wavenumber is from DFT's curvature along a direction that the optimiser's model gave, so its size is a lower limit. Stiff vibrations are the harmonic ones above 1300 cm⁻¹, of the atoms around the reacting bonds alone. Bader's charges are left out where their basins were doubtful, and on a slab with covalent bonds between like atoms, where their signs can mislead. Löwdin's are on another scale, and are too positive by the electrons that their orbitals miss, as their mean shows. A slab's gap and edges are those of the whole thin slab at its k-points, surface states and underside included, so they aren't the material's own. Those points omit Γ, so they can overstate even the slab's gap, and serve only to compare states. Where a molecule has no bound empty level, its LUMO is a state of its box. The dipole is the whole cell's, and is positive where its positive end is on top.", "in_order": [{"state": "the surface before the step", "is": "a minimum", "lengths_Å": {"Si72–Si46": 2.34}, "stiff_vibrations_per_cm": [2201, 2212, 2214], "bonded_neighbours_Å": {"Si46": "Si72 2.34, Si37 2.35, Si45 2.35, Si43 2.35", "Si72": "H73 1.49, H74 1.49, H75 1.49, Si46 2.34"}, "loewdin_charges_e": {"Si46": 0.01, "Si72": 0.4, "mean of all atoms": 0.04}, "gap_eV": {"r²SCAN+rVV10": 1.42, "HSE06-D3(BJ)": 1.85}, "band_edges_from_the_vacuum_eV": {"r²SCAN+rVV10": {"highest_filled": -5.04, "lowest_empty": -3.62}, "HSE06-D3(BJ)": {"highest_filled": -5.28, "lowest_empty": -3.43}}, "dipole_e_Å": 0.0}, {"state": "the arriving gas", "is": "a molecule of HCl", "lengths_Å": {"Cl76–H77": 1.28}, "stiff_vibrations_per_cm": [2972], "bonded_neighbours_Å": {"Cl76": "H77 1.28", "H77": "Cl76 1.28"}, "loewdin_charges_e": {"Cl76": -0.19, "H77": 0.28, "mean of all atoms": 0.05}, "homo_lumo_gap_eV": {"r²SCAN+rVV10": 7.77, "HSE06-D3(BJ)": 8.29}}, {"state": "the path's start", "is": "a minimum", "energy_eV": -0.13, "lengths_Å": {"Si72–Cl76": 4.23, "Si46–H77": 4.52, "Cl76–H77": 1.28, "Si72–Si46": 2.34}, "stiff_vibrations_per_cm": [2162, 2208, 2220, 2887], "bonded_neighbours_Å": {"Si46": "Si72 2.34, Si37 2.35, Si43 2.35, Si45 2.35", "Si72": "H74 1.48, H73 1.49, H75 1.49, Si46 2.34", "Cl76": "H77 1.28", "H77": "Cl76 1.28"}, "loewdin_charges_e": {"Si46": 0.01, "Si72": 0.39, "Cl76": -0.19, "H77": 0.26, "mean of all atoms": 0.04}, "gap_eV": {"r²SCAN+rVV10": 1.42, "HSE06-D3(BJ)": 1.85}, "dipole_e_Å": -0.1}, {"state": "the saddle", "is": "a saddle", "energy_eV": 1.21, "lengths_Å": {"Si72–Cl76": 2.67, "Si46–H77": 1.75, "Cl76–H77": 1.82, "Si72–Si46": 2.59}, "angles_deg": {"H77–Cl76–Si72": 38, "Si46–Si72–Cl76": 84, "Cl76–H77–Si46": 163, "Si72–Si46–H77": 40}, "imaginary_wavenumber_per_cm": 619, "stiff_vibrations_per_cm": [1427, 2117, 2261, 2296], "bonded_neighbours_Å": {"Si46": "H77 1.75, Si45 2.35, Si37 2.35, Si43 2.35, Si72 2.59", "Si72": "H73 1.47, H75 1.47, H74 1.50, H77 1.68, Si46 2.59, Cl76 2.67", "Cl76": "Si72 2.67", "H77": "Si72 1.68, Si46 1.75"}, "loewdin_charges_e": {"Si46": 0.14, "Si72": 0.68, "Cl76": -0.49, "H77": 0.08, "mean of all atoms": 0.04}, "gap_eV": {"r²SCAN+rVV10": 1.42, "HSE06-D3(BJ)": 1.85}, "dipole_e_Å": -0.36}, {"state": "the path's end", "is": "a minimum", "energy_eV": -0.77, "lengths_Å": {"Si72–Cl76": 2.06, "Si46–H77": 1.49, "Cl76–H77": 3.12, "Si72–Si46": 4.71}, "stiff_vibrations_per_cm": [2166, 2245, 2256, 2257], "bonded_neighbours_Å": {"Si46": "H77 1.49, Si45 2.34, Si43 2.35, Si37 2.35", "Si72": "H75 1.48, H74 1.48, H73 1.48, Cl76 2.06", "Cl76": "Si72 2.06", "H77": "Si46 1.49"}, "loewdin_charges_e": {"Si46": 0.15, "Si72": 0.78, "Cl76": -0.26, "H77": -0.05, "mean of all atoms": 0.04}, "gap_eV": {"r²SCAN+rVV10": 1.42, "HSE06-D3(BJ)": 1.85}, "dipole_e_Å": 0.08}, {"state": "the surface after the step", "is": "a minimum", "lengths_Å": {"Si46–H77": 1.5}, "stiff_vibrations_per_cm": [2145], "bonded_neighbours_Å": {"Si46": "H77 1.50, Si37 2.35, Si45 2.35, Si43 2.35", "H77": "Si46 1.50"}, "loewdin_charges_e": {"Si46": 0.15, "H77": -0.05, "mean of all atoms": 0.04}, "gap_eV": {"r²SCAN+rVV10": 1.42, "HSE06-D3(BJ)": 1.85}, "band_edges_from_the_vacuum_eV": {"r²SCAN+rVV10": {"highest_filled": -5.04, "lowest_empty": -3.62}, "HSE06-D3(BJ)": {"highest_filled": -5.27, "lowest_empty": -3.42}}, "dipole_e_Å": 0.0}, {"state": "the leaving gas", "is": "a molecule of SiH₃Cl", "lengths_Å": {"Si72–Cl76": 2.05}, "stiff_vibrations_per_cm": [2247, 2255, 2256], "bonded_neighbours_Å": {"Si72": "H73 1.48, H74 1.48, H75 1.48, Cl76 2.05", "Cl76": "Si72 2.05"}, "loewdin_charges_e": {"Si72": 0.8, "Cl76": -0.26, "mean of all atoms": 0.06}, "homo_lumo_gap_eV": {"r²SCAN+rVV10": 7.31, "HSE06-D3(BJ)": 7.87}}]}, "structures": {"about": "Positions in Å of the reacting groups and the atoms that hold them, with the vacuum along +z. The minima and saddles are r²SCAN+rVV10's. The slab is periodic in its plane, so two bonded atoms may be printed a cell apart.", "the path's start": "Si37 5.77 5.55 13.77; Si43 1.92 5.55 13.77; Si45 3.84 2.22 13.77; Si46 3.84 4.44 14.53; Si72 3.77 4.45 16.87; H73 2.67 3.59 17.37; H74 5.05 4.00 17.48; H75 3.51 5.84 17.35; Cl76 0.38 6.49 18.38; H77 1.59 6.21 18.03", "the saddle": "Si37 5.80 5.56 13.78; Si43 1.90 5.56 13.81; Si45 3.85 2.18 13.78; Si46 3.86 4.43 14.46; Si72 4.55 4.03 16.92; H73 3.89 2.93 17.65; H74 5.67 3.39 16.16; H75 5.17 5.15 17.64; Cl76 2.29 5.34 17.49; H77 3.29 4.76 16.08", "the path's end": "Si37 5.77 5.55 13.78; Si43 1.92 5.55 13.77; Si45 3.84 2.22 13.76; Si46 3.84 4.43 14.53; Si72 5.40 5.45 18.85; H73 5.12 4.85 20.17; H74 5.63 4.40 17.83; H75 6.57 6.35 18.93; Cl76 3.76 6.55 18.28; H77 3.82 4.41 16.02"}, "run_times": ["relaxations with the learned potential PET-MAD and D3(BJ) (75 atoms): 42 s on 8 vCPUs (AMD EPYC).", "r²SCAN+rVV10 relaxation in our DFT code, with the learned potential PET-MAD choosing the steps, 9 runs (72 to 77 atoms): 27 to 215 s each on 16 vCPUs (AMD EPYC, Intel Xeon).", "r²SCAN+rVV10 single point in our DFT code, with a search for lower electronic states, 12 runs (72 to 77 atoms): 45 to 216 s each on 16 vCPUs (AMD EPYC, Intel Xeon).", "search for the step's paths with the learned potential PET-MAD and D3(BJ) (77 atoms): 1,165 s on 16 vCPUs (AMD EPYC).", "starts for a second search with the learned potential PET-MAD and D3(BJ) (77 atoms): 148 s on 8 vCPUs (Intel Xeon).", "searches for saddles and their ends with a learned potential, and not DFT (77 atoms): 39 s on one shared H100.", "single points on a second search's paths with the learned potential PET-MAD and D3(BJ) (77 atoms): 34 s on 4 vCPUs (Intel Xeon).", "r²SCAN+rVV10 relaxation of a molecule in our DFT code, with the learned potential PET-MAD choosing the steps, 3 runs (2 to 5 atoms): 11 to 24 s each on 8 vCPUs (AMD EPYC).", "r²SCAN+rVV10 single point of a molecule in our DFT code, with a search for lower electronic states, 3 runs (2 to 5 atoms): 14 to 27 s each on 8 vCPUs (AMD EPYC).", "r²SCAN+rVV10 search for saddles and their ends in our DFT code, with the learned potential PET-MAD choosing the steps (77 atoms): 353 s on 16 vCPUs (AMD EPYC).", "search for the lowest product with the learned potential PET-MAD and D3(BJ) (77 atoms): 85 s on 16 vCPUs (Intel Xeon).", "first guesses at the step's saddles with the learned potential PET-MAD and D3(BJ) (77 atoms): 172 s on 16 vCPUs (Intel Xeon).", "relaxations with a learned potential, and not DFT (72 atoms): 16 s on one shared H100.", "checks of the proposed structures with the learned potential PET-MAD and D3(BJ) (77 atoms): 18 s on 8 vCPUs (Intel Xeon).", "rev-vdW-DF2 single point of a molecule in our DFT code, with a search for lower electronic states, 2 runs (2 to 5 atoms): 8 to 16 s each on 8 vCPUs (AMD EPYC).", "RPBE single point of a molecule in our DFT code, with a search for lower electronic states, 2 runs (2 to 5 atoms): 5 to 8 s each on 8 vCPUs (AMD EPYC).", "HSE06-D3(BJ) single point of a molecule in our DFT code, with a search for lower electronic states, 2 runs (2 to 5 atoms): 11 to 19 s each on 8 vCPUs (AMD EPYC).", "ωB97M-V single point of a molecule in our DFT code, with a search for lower electronic states, 2 runs (2 to 5 atoms): 29 to 72 s each on 8 vCPUs (AMD EPYC).", "rev-vdW-DF2 single point in our DFT code, with a search for lower electronic states (75 atoms): 61 s on 16 vCPUs (Intel Xeon).", "RPBE single point in our DFT code, with a search for lower electronic states (75 atoms): 22 s on 16 vCPUs (AMD EPYC).", "HSE06-D3(BJ) single point in our DFT code, with a search for lower electronic states (75 atoms): 12 s on one H200.", "ωB97M-V single point in our DFT code, with a search for lower electronic states (75 atoms): 34 s on one H200.", "rev-vdW-DF2 single points on 4 structures in our DFT code, with a search for lower electronic states (77 atoms): 159 s on 16 vCPUs (AMD EPYC).", "RPBE single points on 4 structures in our DFT code, with a search for lower electronic states (77 atoms): 93 s on 16 vCPUs (AMD EPYC).", "HSE06-D3(BJ) single points on 4 structures in our DFT code, with a search for lower electronic states (77 atoms): 45 s on one H200.", "ωB97M-V single points on 4 structures in our DFT code, with a search for lower electronic states (77 atoms): 125 s on one H200.", "r²SCAN+rVV10 force constants by finite differences in our DFT code, 5 runs (72 to 77 atoms): 143 to 801 s each on 16 vCPUs (AMD EPYC, Intel Xeon).", "r²SCAN+rVV10 force constants by finite differences in our DFT code, 2 runs (2 to 5 atoms): 21 to 100 s each on 8 vCPUs (AMD EPYC).", "single points of a molecule or a capped cluster in HSE06-D3(BJ), ωB97M-V, r²SCAN+rVV10, in a triple-zeta basis, in our DFT code, 7 runs (2 to 19 atoms): 4 to 14 s each on 8 vCPUs (AMD EPYC).", "CCSD(T) of a molecule or a capped cluster in a triple-zeta basis, with MP2 in a quadruple-zeta one, in our DFT code, 4 runs (2 to 17 atoms): 4 to 73 s each on 8 vCPUs (AMD EPYC).", "CCSD(T) of a molecule or a capped cluster in a triple-zeta basis, with MP2 in a quadruple-zeta one, in our DFT code, 3 runs (19 atoms): 37 to 148 s each on 16 vCPUs (AMD EPYC, Intel Xeon)."]}